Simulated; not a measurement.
{"formula": "EuFe4Cm3O12", "space_group": "Pm", "property": "a calculation that gave no result", "of": {"calculation": "the spins' linear response", "settings": {"transition": "Curie", "functional": "r2SCAN+U"}}, "method": {"name": "the spins' linear response, for the crystal as relaxed in r²SCAN+U (U = 2.5 eV on Fe)", "program": "dft"}, "notes": ["The remaining notes are on the crystal's structure and ground state.", "Nearly all the compounds of Cm from which the hull is built are copies of like elements' compounds, so a missing competing phase is likelier than usual.", "r²SCAN puts Eu's filled 4f levels too high, which narrows the gap of a compound of divalent Eu or closes it, and its volume can be 5% too small. It also binds trivalent Eu too weakly, by about 0.6 eV for each Eu atom beyond its usual error, in our test against measurement.", "Beside the open 4f shell of trivalent Ce, Eu or Yb, the gap in r²SCAN+U usually opens at the 4f levels, and was 4 to 8 times too narrow in our tests on five oxides.", "With spin–orbit coupling a gap in r²SCAN+U is usually too narrow, so it needn't be nearer the real one than the gap without.", "r²SCAN+U can choose the wrong magnetic order, or give one to a crystal that really has none."], "caution": "The crystal's structure or ground state is in some doubt; see the notes after the results.", "structure": {"cell": {"a": 5.416, "b": 7.75, "c": 5.618, "beta": 90.19}, "sites": [["Eu", "1a", 0.0046, 0, -0.0043], ["Fe", "2c", 0.0131, 0.2491, 0.4407], ["Fe", "2c", 0.5149, 0.2495, 0.9423], ["Cm", "1a", 0.5281, 0, 0.4989], ["Cm", "1b", 0.0286, 0.5, 0.884], ["Cm", "1b", 0.4993, 0.5, 0.3848], ["O", "1a", 0.1078, 0, 0.4121], ["O", "1a", 0.4179, 0, 0.9126], ["O", "1b", 0.6081, 0.5, 0.9695], ["O", "1b", 0.9191, 0.5, 0.4696], ["O", "2c", 0.214, 0.2982, 0.1432], ["O", "2c", 0.312, 0.2996, 0.6443], ["O", "2c", 0.7131, 0.2008, 0.2407], ["O", "2c", 0.8132, 0.1995, 0.7409]], "relaxed_in": "r²SCAN+U (U = 2.5 eV on Fe)", "starting_structure": "a guess, made by putting other elements into another crystal's structure, with its cell estimated from like compounds, by learned potentials and a fit to DFT's volumes"}, "ground_state": {"method": "r²SCAN+U", "program": "dft", "energy_above_hull_meV_per_atom": 0, "magnetic_order": "ferrimagnetic"}, "notes_on_the_results": {"notes": ["The calculation in r²SCAN+U (U = 5.4 eV on Eu and 2.5 eV on Fe) gave no ordering temperature. The response couldn't be completed, as happens where a moment dies on the finer mesh or the state is unstable, so there are no values.", "The remaining notes are on the crystal's structure and ground state.", "Its Eu has a moment of about 6 μB, which marks it as trivalent, or nearly so. The real trivalent ion has no moment in its ground state, since its orbital moment, which is left out here, cancels its spin. r²SCAN+U also puts its one empty majority-spin 4f level at or just above the Fermi level, which closes any real gap or makes it far too narrow."]}, "run_times": {"this_calculation": ["r²SCAN+U single point (20 atoms, 64 k-points, spin-polarised, light settings): 1.9 min on 16 vCPUs (Intel Xeon).", "r²SCAN+U single point with exchange couplings, with its SCF unconverged (20 atoms, 72 k-points, spin-polarised): 8.8 min on 16 vCPUs (Intel Xeon).", "r²SCAN+U single point with exchange couplings, stopped by an error (20 atoms, 72 k-points, spin-polarised): 17 min on 16 vCPUs (Intel Xeon).", "Together these used 7.4 vCPU-hours."]}}